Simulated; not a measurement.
{"formula": "Cu2AuSn4", "space_group": "R-3m", "property": "relaxed structure and formation energy", "method": {"name": "r²SCAN", "program": "dft", "known_error": "On alloys and other crystals with few anions or none in our tests, it missed measured formation enthalpies by 0.05 eV per atom and volumes by 1.5% on average. Its competing phases and elements may have used any of our builds. Put on one zero, their energies agreed within 0.13 meV per atom in nine of ten, but about one magnetic run in fifty ended in another state."}, "notes": ["A learned potential took the relaxation's first steps, and DFT finished it. No distortion of lower symmetry was looked for, except any that an order of spins or orbitals brings, so the crystal may be unstable against one.", "The values with spin–orbit coupling rest on a further run, with no atom moved. All the others leave it out.", "The hull is built from a list of measured and predicted phases of these elements, in the same method. Most of those were relaxed by a learned potential and then loosely by DFT, which in a few left the potential's cell as it was.", "In our tests the cohesive energies of 22 transition metals missed by 0.4 eV per atom on average, and a compound carries its elements' errors in proportion.", "The states at the Fermi level are averaged over about 0.1 eV.", "A label such as Sn1 counts that element's sites, in the structure's order.", "The formation energy is relative to fcc Cu, fcc Au and grey Sn.", "Our list of phases has no other structure of this formula, so none was compared.", "r²SCAN puts grey tin, the reference for Sn, about 0.1 eV per atom too far below white tin, the metal (against the real difference in Mehl et al., arXiv:2010.07168). So a metal's formation energy can be about 0.1 eV too high for each Sn atom, as our fit to measured intermetallics also finds, with a wide scatter. That changes its energy above the hull only where elemental Sn is a competing phase."], "values": {"formation_energy_eV_per_atom": -0.011, "energy_above_hull_meV_per_atom": 35, "cohesive_energy_eV_per_atom": 3.48, "band_gap_eV": 0.0, "states_at_fermi_level_per_eV_per_atom": 0.34, "unenhanced_sommerfeld_coefficient_mJ_per_K2_per_mol_of_atoms": 0.8, "density_g_per_cm3": 8.94, "volume_Å3_per_atom": 21.21, "magnetic_order": "none", "formation_energy_with_spin_orbit_eV_per_atom": -0.012, "band_gap_with_spin_orbit_eV": 0.0, "states_at_fermi_level_with_spin_orbit_per_eV_per_atom": 0.34, "dimensions_of_bonding": 3, "is_polar": false, "nearest_neighbours_Å": {"Cu–Au": 2.66, "Cu–Sn": 2.68}, "neighbours": {"Cu": "1 Au at 2.66 Å and 7 Sn (3 at 2.68, 1 at 2.75 and 3 at 2.83 Å)", "Au": "2 Cu at 2.66 Å and 6 Sn at 2.87 Å", "Sn1": "4 Cu (3 at 2.68 and 1 at 2.75 Å) and 6 Sn (3 at 3.13 and 3 at 3.34 Å)", "Sn2": "3 Cu at 2.83 Å, 3 Au at 2.87 Å and 3 Sn at 3.34 Å"}, "lowest_mixture_of_other_formulas": [{"formula": "CuAuSn2", "space_group": "P-3m1", "share_of_atoms": 0.571, "formation_energy_eV_per_atom": -0.079, "structure_is_from": "OQMD"}, {"formula": "Sn", "share_of_atoms": 0.286}, {"formula": "Cu", "share_of_atoms": 0.143}], "energy_above_that_mixture_meV_per_atom": 35}, "structure": {"cell": {"a": 4.37, "c": 26.925}, "sites": [["Cu", "6c", 0, 0, 0.0988], ["Au", "3a", 0, 0, 0], ["Sn", "6c", 0, 0, 0.2009], ["Sn", "6c", 0, 0, 0.3843]], "relaxed_in": "r²SCAN", "before_relaxation": {"source": "a calculated one from the Alexandria database", "space_group": "R-3m", "cell": {"a": 4.435, "c": 27.234}, "sites": [["Cu", "6c", 0, 0, 0.0989], ["Au", "3a", 0, 0, 0], ["Sn", "6c", 0, 0, 0.2011], ["Sn", "6c", 0, 0, 0.3831]]}}, "notes_on_the_results": {"notes": ["The relaxed crystal is itself among the listed phases, one from Alexandria.", "No lower state came from starting with parallel spins."]}, "run_times": {"relaxation_and_ground_state": ["The learned potential PET-MAD, first guess at the structure, which DFT may not use (7 atoms): 13 s on 4 vCPUs (AMD EPYC).", "r²SCAN single point, 5 runs (7 atoms): from 7 s (64 k-points, spin-polarised) to 18 s (722 k-points) on 4 vCPUs (AMD EPYC), summing to 59 s.", "r²SCAN relaxation, 2 runs (7 atoms): 8 s (338 k-points, 5 steps) and 10 s (722 k-points, 4 steps) on 16 vCPUs (AMD EPYC).", "r²SCAN single point with band energies (7 atoms, 392 k-points, bands at 156 k-points): 26 s on 4 vCPUs (AMD EPYC).", "r²SCAN single point with density of states (7 atoms, 196 k-points, 1,568-point k-mesh for the density of states): 17 s on 4 vCPUs (AMD EPYC).", "r²SCAN+SOC single point with density of states (7 atoms, 196 k-points, 1,568-point k-mesh for the density of states): 19 s on 16 vCPUs (AMD EPYC).", "Together these used 18 vCPU-minutes."]}}